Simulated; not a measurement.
{"step": "CCN* → C2* + N*", "face": "Ru(10-15)", "about": "Part of a survey of atoms and small clusters of C, B, Si and P, some with N or O, which a precursor or co-reactant might leave in the thermal atomic layer deposition of Ru on itself. The slab was cut from the crystal at rev-vdW-DF2's lattice (a = 2.711, c = 4.276 Å), and is 7.2 Å thick, with its lowest 50% of atoms held. It has narrow (0001) terraces, between steps of both close-packed sorts. In rev-vdW-DF2's tests of this slab with Cl, CO and an adatom, a finer k-mesh than the energies' moved an energy of adsorption by up to 0.01 eV (0.6%), a wider cell (where the site was the same) by 0.01 eV (0.6%), and more held layers by 0.13 eV (7.0%), where the percentages are of those energies' mean size.", "method": "Plane-wave PAW DFT in our DFT code. rev-vdW-DF2 made the structures and vibrations, from starts that learned potentials proposed, and r²SCAN+rVV10, optB88-vdW and RPBE are single points on those structures. optB88-vdW is close kin to rev-vdW-DF2, so their agreement shows little, and RPBE has no dispersion, so it binds large fragments too weakly. A star marks what is adsorbed. Each fragment is alone in its cell on a clean face, where a film that grows is crowded and rough. Energies are electronic, with no zero-point energy unless they say so. The slab is Ru80, with its lowest 40 atoms held, in a cell of 1.35 nm² by 22.5 Å, with a dipole correction. Its k-mesh is 2×2 shifted for structures and 3×3 for energies, which are extrapolated from a Gaussian smearing of 0.2 eV. Each energy had a search for lower electronic states. rev-vdW-DF2's also tested for a magnet, and the other methods have spin only where it found one. Wavenumbers are with the slab held still, so by the reduced mass the stretch of a bond to one of its atoms is too low, by up to about half where that atom is much the lighter. Reactants and products are each at their lowest found, and apart, from runs that aren't among those timed here. Atoms count as bonded within 1.22 times the sum of their covalent radii plus 0.1 Å, and hollows of different stacking aren't told apart.", "search": "The learned potential PET-MAD began 18 scans and 40 guesses with the bonds half made, and refined the lowest, which it also tried at 24 other places. Another learned potential climbed from 32 copies of the lowest tops. DFT tried 3 of the lowest paths, and a lower one may exist. Moves between sites and conformers are taken to be faster than the step. One calculator jumped between all these structures, which is the likely cause of any warning on its trajectory's energy.", "known_errors": ["Against 15 barriers of small molecules on Ru, Rh, Ir and NiAl, derived from measurements (three are those of functionals that match molecular beams, one of them RPBE), the mean absolute error was 0.41 eV (46% of the mean size) in rev-vdW-DF2, 0.50 (55%) in r²SCAN+rVV10, 0.35 (39%) in optB88-vdW and 0.16 (18%) in RPBE. On average rev-vdW-DF2 put the 7 from the gas 0.56 eV (77%) too low, the 5 splittings on the surface 0.29 eV (31%) too low and the 3 recombinations 0.28 eV (22%) too high. In rev-vdW-DF2, 29 differences between them of over 0.2 eV (0.87 on average) were 58% off, and 86% had the right sign. So rev-vdW-DF2 missed our pass mark (0.2 eV and 25%, with differences under 50% off and 85% right in sign). RPBE met it. Trends between faces are barely tested. No measured case had a halogen, a precursor or a large ligand, or was on Mo or a silicide.", "No measured case had B, Si, P, a bare cluster or a C–C scission, and the error in an energy of formation grows with each atom.", "A random 162 steps were searched again on PET-MAD alone, about three times as hard and from another seed. In rev-vdW-DF2 its top was over 0.1 eV lower (about 14% of a typical barrier) in 24, and that much higher in 11. Only 10 of the lower ones were converged saddles that lead to the products, and those were at most 0.5 eV lower.", "As a test of the program alone, VASP made r²SCAN+rVV10 single points on the same structures for 1099 steps of smaller fragments without spin. Its barriers differed from our DFT code's by a mean 0.004 eV (0.6% of their mean size), and by at most 0.03."], "outcome": "The top is a saddle that was converged on DFT's forces, with a negative curvature along its mode. DFT relaxations from its two sides gave the structures before and after it. Those could stop at 0.05 eV/Å, so either may be a shelf and no true minimum.", "top_above_the_reactants_eV": {"rev-vdW-DF2": 1.45, "r²SCAN+rVV10": 1.57, "optB88-vdW": 1.5, "RPBE": 1.52, "range": "0.12 eV, 8% of their mean size (0.12 eV without RPBE)"}, "reaction_energy_eV": {"rev-vdW-DF2": -0.95, "r²SCAN+rVV10": -1.01, "optB88-vdW": -0.89, "RPBE": -0.86, "range": "0.15 eV, 16% of their mean size (0.12 eV without RPBE)", "signs": "agree"}, "rates": {"about": "By transition-state theory, at kT/h over the highest in free energy of the top and the two sides, with no tunnelling, diffusion or count of equivalent paths. Where two fragments meet, a constant is per site, and is to be multiplied by both coverages. The adsorbate's atoms vibrate harmonically on a rigid slab, with imaginary modes and those under 50 cm⁻¹ raised to that, which understates the entropy of what is loosely bound.", "°C": [200, 300, 400], "forward": {"rev-vdW-DF2_zero_point_change_to_the_top_eV": -0.05, "rev-vdW-DF2_prefactor_over_the_top_at_300_°C_per_s": "4.2e+12", "log10_rate_constant_per_s": {"rev-vdW-DF2": [-2.3, 0.3, 2.2], "r²SCAN+rVV10": [-3.6, -0.7, 1.3], "optB88-vdW": [-2.8, -0.1, 1.8], "RPBE": [-3.1, -0.3, 1.6], "range": [1.3, 1.0, 0.9], "range_without_RPBE": [1.3, 1.0, 0.9]}}, "backward": {"rev-vdW-DF2_zero_point_change_to_the_top_eV": -0.02, "rev-vdW-DF2_prefactor_over_the_top_at_300_°C_per_s": "8.8e+12", "log10_rate_constant_per_s": {"rev-vdW-DF2": [-12.5, -8.0, -4.9], "r²SCAN+rVV10": [-14.4, -9.6, -6.2], "optB88-vdW": [-12.4, -7.9, -4.8], "RPBE": [-12.2, -7.8, -4.7], "range": [2.2, 1.8, 1.5], "range_without_RPBE": [2.0, 1.7, 1.4]}}}, "in_rev-vdW-DF2": {"apart": {"CCN*": "C to 3 Ru; C to 2 Ru; N to 2 Ru", "C2*": "C to 3 Ru; C to 4 Ru", "N*": "N to 3 Ru"}, "along_the_path": {"before": {"eV_against_the_top_on_the_structures_mesh": -1.24, "parting_C2–N3_Å": 1.31, "bonded": "C to 3 Ru (×2); N to 2 Ru"}, "top": {"eV_against_the_top_on_the_structures_mesh": 0.0, "parting_C2–N3_Å": 1.9, "bonded": "C to 3 Ru; C to 2 Ru; N to 2 Ru"}, "after": {"eV_against_the_top_on_the_structures_mesh": -0.97, "parting_C2–N3_Å": 3.21, "bonded": "C to 3 Ru; C to 4 Ru; N to 3 Ru"}}, "at_the_top": {"bonds_to_the_slab_Å": {"C1–Ru(s)": [1.97, 2.04, 2.27], "C2–Ru(s)": [1.97, 2.18], "N3–Ru(s)": [1.81, 1.99]}, "own_bonds_Å": {"C1–C2": 1.35}, "bader_charge_e": -1.41, "bader_charges_e": {"C1": -0.43, "C2": -0.28, "N3": -0.7}, "work_function_eV": {"clean": 4.87, "with_it": 5.13}, "d_band_centre_of_the_bonded_atoms_when_clean_eV": -1.49, "largest_move_of_a_slab_atom_Å": 0.16, "wavenumbers_cm-1": "531i 204 305 392 397 439 573 631 1373", "structure_Å": "C1 0.00 0.00 0.22; C2 1.21 -0.55 0.47; N3 2.62 0.41 1.29; Ru(s) 1.36 0.12 -1.60; Ru(s) -1.08 1.29 -0.82; Ru(s) -0.78 -1.58 -0.82; Ru(s) 3.06 -1.14 0.13; Ru(s) 2.76 1.74 0.07"}}, "run_times": ["a search for a fragment's poses with the learned potential PET-MAD (83 atoms): 371 s on 16 vCPUs (Intel Xeon).", "a search for a step's saddles with the learned potential PET-MAD (83 atoms): 285 s on 16 vCPUs (Intel Xeon).", "rev-vdW-DF2 search for a saddle and its ends in our DFT code, with the learned potential PET-MAD choosing the steps (83 atoms): 854 s on 16 vCPUs (AMD EPYC).", "rev-vdW-DF2 relaxation of a slab in our DFT code (80 atoms): 45 s on 16 vCPUs (AMD EPYC).", "rev-vdW-DF2 single point on a slab in our DFT code, with a search for lower electronic states, 3 runs (80 to 83 atoms): 29 to 430 s each on 16 vCPUs (AMD EPYC).", "r²SCAN+rVV10 single point on a slab in our DFT code, with a search for lower electronic states, 2 runs (80 to 83 atoms): 156 to 294 s each on 16 vCPUs (AMD EPYC).", "optB88-vdW single point on a slab in our DFT code, with a search for lower electronic states, 2 runs (80 to 83 atoms): 54 to 98 s each on 16 vCPUs (AMD EPYC, Intel Xeon).", "RPBE single point on a slab in our DFT code, with a search for lower electronic states, 2 runs (80 to 83 atoms): 37 to 111 s each on 16 vCPUs (AMD EPYC, Intel Xeon).", "searches for saddles and their ends with a learned potential, and not DFT (83 atoms): 21 s on one shared H100.", "rev-vdW-DF2 force constants of an adsorbate by finite differences in our DFT code (83 atoms): 1,227 s on 16 vCPUs (Intel Xeon)."]}